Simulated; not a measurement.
{"formula": "CaCu2ZnGa", "space_group": "Imm2", "property": "electric field gradients and quadrupole couplings", "method": {"name": "r²SCAN", "program": "dft", "known_error": "In our tests on 74 crystals, 83 quadrupole couplings of various elements lay typically 10% from the measured ones, and within 25% four times in five, though small ones can be far off."}, "notes": ["The gradients are for atoms at rest. Vzz is the tensor's principal value of largest size. A coupling is the size of eQVzz/h, for the isotope's tabulated quadrupole moment Q (Stone, IAEA, INDC(NDS)-0833, 2021). A site's number counts its element's sites in the structure's order."], "caution": "Some of these results are doubtful; see the notes after them.", "values": {"sites": {"Ca": {"Vzz_1e21_V_per_m2": 0.54, "asymmetry": 0.49, "isotope": "43Ca", "quadrupole_coupling_size_MHz": 0.535, "highest_NQR_line_MHz": 0.112}, "Cu1": {"Vzz_1e21_V_per_m2": -0.4, "asymmetry": 0.29, "Vzz_axis": "along c (towards a neighbouring Ga)", "isotope": "63Cu", "quadrupole_coupling_size_MHz": 2.13, "highest_NQR_line_MHz": 1.08}, "Cu2": {"Vzz_1e21_V_per_m2": 2.16, "asymmetry": 0.63, "Vzz_axis": "along c", "isotope": "63Cu", "quadrupole_coupling_size_MHz": 11.5, "highest_NQR_line_MHz": 6.11}, "Zn": {"Vzz_1e21_V_per_m2": 1.13, "asymmetry": 0.34, "isotope": "67Zn", "quadrupole_coupling_size_MHz": 3.35, "highest_NQR_line_MHz": 0.983}, "Ga": {"Vzz_1e21_V_per_m2": -0.73, "asymmetry": 0.46, "isotope": "69Ga", "quadrupole_coupling_size_MHz": 3.03, "highest_NQR_line_MHz": 1.57}}}, "structure": {"cell": {"a": 4.171, "b": 4.237, "c": 9.898}, "sites": [["Ca", "2a", 0, 0, 0], ["Cu", "2a", 0, 0, 0.3804], ["Cu", "2b", 0, 0.5, 0.2519], ["Zn", "2b", 0, 0.5, 0.7554], ["Ga", "2a", 0, 0, 0.6216]], "relaxed_in": "r²SCAN", "starting_structure": "a calculated one from the Alexandria database"}, "ground_state": {"method": "r²SCAN", "program": "dft", "energy_above_hull_meV_per_atom": 85, "magnetic_order": "none"}, "notes_on_the_results": {"notes": ["At Cu1, a coarser mesh of k-points changes the gradient by 6%.", "By Löwdin's projections, Cu1's d orbitals hold 9.78 electrons, and dxy + dx²−y² − (dxz + dyz)/2 − dz² is +0.03, with z along the axis of Vzz; Cu2's d orbitals hold 9.76 electrons, and dxy + dx²−y² − (dxz + dyz)/2 − dz² is 0.00, with z along the axis of Vzz. These counts move charge from anions to cations, so they compare only between sites with like neighbours, and to about 0.03 electron. A positive imbalance makes Vzz more positive, but uneven p orbitals, which aren't counted, often outweigh it.", "At Ca, Zn and Ga, a coarser mesh of k-points may change the gradient by up to a quarter, or by 0.04 × 10²¹ V/m² where it is small."]}, "run_times": {"this_property": ["r²SCAN single point with electric field gradients (5 atoms, 4,800 k-points): 27 s on 16 vCPUs (AMD EPYC).", "r²SCAN single point with electric field gradients (5 atoms, 2,025 k-points): 31 s on 4 vCPUs (AMD EPYC).", "r²SCAN single point (5 atoms, 1,125 k-points): 22 s on 4 vCPUs (AMD EPYC).", "Together these used 11 vCPU-minutes."]}}